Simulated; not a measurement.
{"formula": "La4Ir2Cu", "space_group": "C2/m", "property": "plasma frequency and Fermi velocity", "method": {"name": "r²SCAN", "program": "The DFT code and BoltzTraP2 26.3.1", "known_error": "In our tests on 28 metals, its plasma frequencies missed the measured ones by 13% in the median and were mostly too high, most of all in the magnets Fe and FeSn, at 1.7 and 2.6 times the measured."}, "notes": ["BoltzTraP2 interpolated the bands from 2108 irreducible k-points. The sums over the Fermi surface are at 300 K, without spin–orbit coupling. The plasma frequency is Drude's, unscreened. All electrons are taken to have one mean free path λ, which isn't calculated. Correlations that make electrons heavier are left out."], "structure": {"cell": {"a": 14.047, "b": 4.388, "c": 7.562, "beta": 119.48}, "sites": [["La", "4i", 0.1553, 0, 0.7918], ["La", "4i", 0.3827, 0, 0.6712], ["Ir", "4i", 0.2114, 0, 0.2199], ["Cu", "2a", 0, 0, 0]], "relaxed_in": "r²SCAN", "starting_structure": "a calculated one from the Alexandria database"}, "values": {"plasma_frequency_eV": 2.72, "rms_fermi_velocity_1e5_m_per_s": 3.31, "resistivity_times_mean_free_path_1e-16_ohm_m2": 23.4, "lowest_plasma_frequency_eV": 2.48, "highest_plasma_frequency_eV": 3.04, "resistivity_times_mean_free_path_along_best_axis_1e-16_ohm_m2": 20.0, "resistivity_times_mean_free_path_along_worst_axis_1e-16_ohm_m2": 27.2}, "ground_state": {"method": "r²SCAN", "program": "dft", "energy_above_hull_meV_per_atom": 25, "magnetic_order": "none"}, "notes_on_the_results": {"notes": ["The plasma frequency is 3.04 eV at 11° from a, 2.61 at 11° from the normal to the ab plane and 2.48 along b, with a root mean square of 2.72. On their own k-mesh, these sums have 0.75 states per eV and atom at the Fermi level.", "The resistivity times λ is 20.0 × 10⁻¹⁶ Ω m² at 8° from the normal to the bc plane, 24.2 at 8° from c and 27.2 along b, with a harmonic mean of 23.4."]}, "run_times": {"this_property": ["r²SCAN single point with band energies, 8 runs (7 atoms, 240 k-points): from 12 s (bands at 112 k-points) to 31 s (bands at 1,054 k-points) on 16 vCPUs (Intel Xeon), summing to 2.8 min.", "BoltzTraP2, band interpolation and Boltzmann transport, 4 runs (7 atoms, 5 bands): from 3 s (112 irreducible k-points) to 18 s (2,108 irreducible k-points) on 4 vCPUs (Intel Xeon), summing to 30 s.", "Together these used 47 vCPU-minutes."]}}